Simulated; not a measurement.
{"formula": "Sc8CoZn2", "space_group": "C2/m", "property": "Bader charges", "method": {"name": "r²SCAN, with Bader's analysis of the density", "program": "our DFT code", "known_error": "In our tests on over 100 crystals, our DFT code's and VASP's mean charges of an element differed by 0.01 e in the median, and by about 0.3 e at most, in perchlorates, where our DFT code's match a calculation with all the electrons."}, "notes": ["Sites are numbered by element in the order of the structure's list, and are given only where an element's atoms differ by 0.05 e or more.", "A Bader charge is not an oxidation state: in a salt it's usually smaller, and in an alloy it also counts how the atoms share the space.", "Our own script averages the atoms' charges, and gives any maximum of the density on a bond between two like atoms of a non-metal or metalloid to those atoms.", "Electrons between the atoms, as in an electride, count as an atom's unless the density has a maximum there.", "The remaining notes are on the crystal's structure and ground state.", "r²SCAN puts the magnetic metals Cr, Fe and Co too low in energy beside many of their compounds, so one that has been made can seem unstable, most of all where that element is among its competing phases.", "r²SCAN can give a metal moments that are too large, or that the real one lacks, and can choose the wrong order."], "caution": "The crystal's structure or ground state is in some doubt; see the notes after the results.", "structure": {"cell": {"a": 16.074, "b": 4.8, "c": 6.265, "beta": 109.49}, "sites": [["Sc", "4i", 0.0909, 0, 0.4386], ["Sc", "4i", 0.1598, 0, 0.9661], ["Sc", "4i", 0.303, 0, 0.6991], ["Sc", "4i", 0.4767, 0, 0.2116], ["Co", "2a", 0, 0, 0], ["Zn", "4i", 0.3195, 0, 0.29]], "relaxed_in": "r²SCAN", "starting_structure": "a calculated one from the Alexandria database"}, "values": {"mean_charges_e": {"Sc": 1.14, "Co": -3.64, "Zn": -2.74}, "charges_of_unlike_sites_e": {"Sc1": 1.03, "Sc2": 1.22, "Sc3": 1.16, "Sc4": 1.14}, "mean_basin_volumes_Å3": {"Sc": 15.0, "Co": 38.3, "Zn": 34.9}}, "ground_state": {"method": "r²SCAN", "program": "our DFT code", "energy_above_hull_meV_per_atom": 28, "magnetic_order": "antiferromagnetic", "kind_of_order_is_decided_in_this_method": false}, "notes_on_the_results": {"notes": ["The remaining notes are on the crystal's structure and ground state.", "The magnetic order is undecided, since the lowest states are too close to rank with confidence."]}, "run_times": {"this_property": ["Our DFT code, r²SCAN single point with Bader charges (22 atoms, 200 k-points, spin-polarised): 3.8 min on 16 vCPUs (AMD EPYC)."]}}